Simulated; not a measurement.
{"formula": "Mn21Si2C6", "space_group": "R3", "property": "relaxed structure and formation energy", "method": {"name": "r²SCAN", "program": "dft", "known_error": "On magnetic metals in our tests, it missed measured formation enthalpies by 0.08 eV per atom and volumes by 2% on average. Its competing phases and elements may have used any of our builds. Put on one zero, their energies agreed within 0.13 meV per atom in nine of ten, but about one magnetic run in fifty ended in another state."}, "notes": ["A learned potential took the relaxation's first steps, and DFT finished it. No distortion of lower symmetry was looked for, except any that an order of spins or orbitals brings, so the crystal may be unstable against one.", "The hull is built from a list of measured and predicted phases of these elements, in the same method. Most of those were relaxed by a learned potential and then loosely by DFT, which in a few left the potential's cell as it was.", "In our tests the cohesive energies of 22 transition metals missed by 0.4 eV per atom on average, and a compound carries its elements' errors in proportion.", "The states at the Fermi level are averaged over about 0.1 eV.", "A label such as Mn1 counts that element's sites, in the structure's order.", "Our list of phases has no other structure of this formula, so none was compared.", "r²SCAN can give a metal moments that are too large, or that the real one lacks, and can choose the wrong order.", "r²SCAN's large moments on Mn made several metals' volumes over 5% too large in our tests."], "caution": "Some of these results are doubtful; see the notes after them.", "structure": {"cell": {"a": 7.491, "c": 18.651}, "sites": [["Mn", "3a", 0, 0, 0], ["Mn", "3a", 0, 0, 0.2312], ["Mn", "3a", 0, 0, 0.6132], ["Mn", "9b", 0.0028, 0.6738, 0.95], ["Mn", "9b", 0.0132, 0.3373, 0.9482], ["Mn", "9b", 0.0183, 0.509, 0.7419], ["Mn", "9b", 0.0949, 0.5523, 0.1685], ["Mn", "9b", 0.1793, 0.3597, 0.8224], ["Mn", "9b", 0.2158, 0.4493, 0.3951], ["Si", "3a", 0, 0, 0.3587], ["Si", "3a", 0, 0, 0.8628], ["C", "9b", 0.0414, 0.5198, 0.8547], ["C", "9b", 0.183, 0.8115, 0.7113]], "relaxed_in": "r²SCAN", "before_relaxation": {"source": "a calculated one from the Alexandria database", "space_group": "Fm-3m", "cell": {"a": 10.396}, "sites": [["Mn", "4a", 0, 0, 0], ["Mn", "32f", 0.3831, 0.3831, 0.3831], ["Mn", "48h", 0, 0.1681, 0.1681], ["Si", "8c", 0.25, 0.25, 0.25], ["C", "24e", 0.2755, 0, 0]]}}, "values": {"formation_energy_eV_per_atom": 0.006, "energy_above_hull_meV_per_atom": 139, "cohesive_energy_eV_per_atom": 4.23, "band_gap_eV": 0.0, "states_at_fermi_level_per_eV_per_atom": 0.52, "unenhanced_sommerfeld_coefficient_mJ_per_K2_per_mol_of_atoms": 1.22, "density_g_per_cm3": 7.05, "volume_Å3_per_atom": 10.42, "magnetic_order": "ferrimagnetic", "kind_of_order_is_decided_in_this_method": false, "net_moment_μB_per_formula_unit": 4.54, "dimensions_of_bonding": 3, "is_polar": true, "nearest_neighbours_Å": {"Mn–C": 2.03, "Mn–Mn": 2.38, "Mn–Si": 2.38}, "neighbours": {"Mn1 and Mn6": "3 C at 2.05 to 2.11 Å, 9 Mn at 2.48 to 2.72 Å and 1 Si at 2.46 to 2.56 Å", "Mn2 and Mn8": "3 C at 2.03 to 2.07 Å, 1 Si at 2.38 to 2.45 Å and 9 Mn at 2.44 to 2.74 Å", "Mn3": "12 Mn at 2.54 to 2.59 Å", "Mn4, Mn5, Mn7 and Mn9": "2 C at 2.07 to 2.25 Å, 10 Mn at 2.38 to 2.74 Å and 2 Si at 2.83 to 3.09 Å", "Si1": "16 Mn (4 at 2.38 to 2.46 and 12 at 2.83 to 3.09 Å)", "Si2": "16 Mn at 2.45 to 2.95 Å", "C1 and C2": "8 Mn at 2.03 to 2.25 Å [CMn₈ square antiprism]"}, "lowest_mixture_of_other_formulas": [{"formula": "Mn2C", "space_group": "Pnnm", "share_of_atoms": 0.466, "formation_energy_eV_per_atom": -0.077, "structure_is_by_analogy": true}, {"formula": "Mn3Si", "space_group": "I4/mmm", "share_of_atoms": 0.276, "formation_energy_eV_per_atom": -0.283, "structure_is_from": "our own calculations"}, {"formula": "Mn4C", "space_group": "Pm-3m", "share_of_atoms": 0.259, "formation_energy_eV_per_atom": -0.076, "structure_is_from": "our own calculations"}], "energy_above_that_mixture_meV_per_atom": 139}, "notes_on_the_results": {"notes": ["The crystal's relaxation began in space group Fm-3m with 29 atoms in the primitive cell, and didn't keep that symmetry.", "Through their 2 to 3 C, Mn1, Mn2 and Mn4 to Mn9 each share edges with 0 to 3 Mn, and corners with 14 to 15 Mn (Mn–C–Mn 70 to 145°). That count leaves out Si.", "The formation energy is relative to antiferromagnetic δ-Mn (lower in r²SCAN than its usual form), diamond Si and graphite.", "The magnetic order is undecided, since the runs disagree on how the lowest states rank."]}, "run_times": {"relaxation_and_ground_state": ["The learned potential PET-OMat, first guess at the structure, which DFT may not use (29 atoms): 10 s on 4 vCPUs (AMD EPYC).", "r²SCAN single point, 3 runs (29 atoms): from 23 s (6×6×6 k-mesh, light settings) to 55 s (4×4×4 k-mesh, spin-polarised) on 4 vCPUs (Intel Xeon), summing to 2.2 min.", "r²SCAN single point, 110 runs (spin-polarised): from 8 s (29 atoms, 6×6×6 k-mesh, light settings) to 12 min (58 atoms, 108 k-points, light settings) on 16 vCPUs (Intel Xeon), summing to 4.1 h.", "r²SCAN relaxation, 13 runs (spin-polarised): from 35 s (29 atoms, 5×5×5 k-mesh, 10 steps) to 37 min (29 atoms, 5×5×5 k-mesh, 36 steps) on 16 vCPUs, summing to 97 min.", "r²SCAN single point with band energies (29 atoms, 324 k-points, bands at 145 k-points, spin-polarised): 3.3 min on 16 vCPUs (Intel Xeon).", "Together these used 93 vCPU-hours."]}}